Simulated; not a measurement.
{"formula": "AgCuCdSnSe4", "space_group": "I-4", "property": "Seebeck coefficient against doping and temperature", "of": {"carriers": "electrons"}, "method": {"name": "Boltzmann equation at a constant relaxation time, on HSE06's bands with spin–orbit coupling, as our own script fitted them to its levels and r²SCAN's", "program": "The DFT code and BoltzTraP2 26.3.1", "known_error": "In our tests on five undoped semimetals at 300 K, it had the wrong sign in two, and missed the measured coefficients by 8 to 79 μV/K, while it gave another, Fe₂VAl, a false gap of about 1 eV. In later tests with the DFT code on ScAs and WSi₂, whose bands overlap by over 1 eV, it had the right signs, and missed their small coefficients by up to 7 μV/K. In our tests on 16 doped crystals with gaps under 1 eV in r²SCAN, it missed 66 measured coefficients by 20 μV/K in the median, and nine in ten by under 70."}, "notes": ["BoltzTraP2 interpolated the bands from 170 k-points that symmetry leaves distinct, and misses further points near the edges by about 3 meV.", "The undoped values hang on the gap, and the coefficient above all on the assumption that electrons and holes have the same relaxation time. At 300 and 600 K they hold only for a perfect crystal, since a real one's defects can outnumber so few carriers. At 300 K the coefficient can be tens of μV/K off, since the sums count no state over 18 kT from the Fermi level.", "Each mass is that of one parabolic band with as many electrons and the same conductivity or Seebeck coefficient. Those are of the electrons alone, and count the undoped crystal's own among them.", "The values without an axis are for grains of all orientations side by side.", "While one sign of carrier conducts, the coefficient depends on how the relaxation time changes with energy, and not on its length. The second set of values has scattering in proportion to the density of states, which in doped crystals missed measurements by more, nearly always falling short, and sometimes had the wrong sign.", "Doping only moves the Fermi level in the static crystal's bands, which is crude at 10²¹ per cm³. Phonon drag and polarons are left out, and whether the crystal can be so doped or so heated isn't calculated.", "The remaining notes are on the crystal's structure and ground state.", "r²SCAN+rVV10 puts Cu's and Ag's filled d levels too high, so such a compound's gap is typically 0.6 to 1.1 eV too narrow, and can close."], "caution": "Some of these results are doubtful; see the notes after them.", "values": {"net_doping_per_cm3": [1e+18, 1e+19, 1e+20, 1e+21], "seebeck_coefficient_microvolt_per_K": {"300 K": [-188, -62, null, null], "600 K": [-280, -120, -58, null], "900 K": [-282, -172, -93, null]}, "seebeck_coefficient_with_scattering_by_density_of_states_microvolt_per_K": {"300 K": [-133, -23, null, null], "600 K": [-213, -57, 23, null], "900 K": [-244, -93, 17, null]}, "seebeck_coefficient_by_axis_microvolt_per_K": {"a": {"300 K": [-188, -62, null, null], "600 K": [-280, -119, -61, null], "900 K": [-284, -173, -99, null]}, "c": {"300 K": [-189, -63, null, null], "600 K": [-282, -121, -51, null], "900 K": [-278, -171, -78, null]}}, "conductivity_over_relaxation_time_1e18_per_ohm_m_s": {"300 K": [0.29, 2.2, null, null], "600 K": [0.25, 2.1, 11, null], "900 K": [0.28, 1.8, 11, null]}, "conductivity_over_relaxation_time_by_axis_1e18_per_ohm_m_s": {"a": {"300 K": [0.31, 2.4, null, null], "600 K": [0.26, 2.2, 12, null], "900 K": [0.3, 2.0, 11, null]}, "c": {"300 K": [0.24, 1.9, null, null], "600 K": [0.21, 1.8, 9.7, null], "900 K": [0.25, 1.6, 8.8, null]}}, "undoped_seebeck_coefficient_microvolt_per_K": {"300 K": -684, "600 K": -355, "900 K": -227}, "undoped_seebeck_coefficient_with_scattering_by_density_of_states_microvolt_per_K": {"300 K": -932, "600 K": -463, "900 K": -299}, "undoped_seebeck_coefficient_by_axis_microvolt_per_K": {"a": {"300 K": -687, "600 K": -359, "900 K": -233}, "c": {"300 K": -679, "600 K": -344, "900 K": -214}}, "undoped_conductivity_over_relaxation_time_1e18_per_ohm_m_s": {"300 K": 1.8e-05, "600 K": 0.014, "900 K": 0.16}, "undoped_conductivity_over_relaxation_time_by_axis_1e18_per_ohm_m_s": {"a": {"300 K": 1.9e-05, "600 K": 0.015, "900 K": 0.17}, "c": {"300 K": 1.5e-05, "600 K": 0.012, "900 K": 0.14}}, "undoped_carriers_of_each_sign_per_cm3": {"300 K": 51000000000000.0, "600 K": 4.7e+16, "900 K": 6.6e+17}, "fermi_level_above_the_conduction_band_bottom_eV": {"300 K": [0.02, 0.16, null, null], "600 K": [-0.03, 0.14, 0.48, null], "900 K": [-0.09, 0.1, 0.44, null]}, "conductivity_mass_in_electron_masses": {"300 K": [0.098, 0.13, null, null], "600 K": [0.11, 0.14, 0.25, null], "900 K": [0.14, 0.15, 0.27, null]}, "seebeck_mass_in_electron_masses": {"300 K": [0.087, 0.098, null, null], "600 K": [0.094, 0.1, 0.21, null], "900 K": [0.11, 0.12, 0.24, null]}, "highest_power_factor_over_relaxation_time_1e10_W_per_m_K2_s": {"300 K": 1.1, "600 K": 4.2, "900 K": 11}, "doping_at_that_power_factor_per_cm3": {"300 K": 2e+18, "600 K": 1e+20, "900 K": 1e+20}, "seebeck_coefficient_at_that_power_factor_microvolt_per_K": {"300 K": -134, "600 K": -59, "900 K": -92}, "with_a_coefficient_of_at_least_100_microvolt_per_K": {"highest_power_factor_over_relaxation_time_1e10_W_per_m_K2_s": {"600 K": 3.0, "900 K": 7.0}, "doping_at_that_power_factor_per_cm3": {"600 K": 8e+18, "900 K": 5e+19}, "seebeck_coefficient_at_that_power_factor_microvolt_per_K": {"600 K": -132, "900 K": -100}}, "gap_of_these_bands_eV": 0.56}, "structure": {"cell": {"a": 5.824, "c": 12.162}, "sites": [["Ag", "2a", 0, 0, 0], ["Cu", "2c", 0, 0.5, 0.25], ["Cd", "2b", 0, 0, 0.5], ["Sn", "2d", 0, 0.5, 0.75], ["Se", "8g", 0.2362, 0.2599, 0.1341]], "relaxed_in": "r²SCAN+rVV10", "starting_structure": "a calculated one from the Open Quantum Materials Database"}, "ground_state": {"method": "r²SCAN+rVV10", "program": "dft", "energy_above_hull_meV_per_atom": 24, "magnetic_order": "none"}, "notes_on_the_results": {"notes": ["The bands are r²SCAN's, corrected by a fit to HSE06's own levels at 59 k-points. Near the edges the fit misses a point that is left out of it by about 21 meV, on average.", "The bands have a gap of 0.56 eV, against next to no gap or overlap in r²SCAN with spin–orbit coupling. HSE06 was made self-consistent on a thin k-mesh, which can widen a narrow gap by about 0.05 eV.", "Within 0.3 eV of their bottom, the conduction bands have minima at Γ (one valley). Near the valence band's top the fit misses one of HSE06's own levels by 34 meV.", "If the real crystal has a gap, even HSE06 may leave it too narrow or closed, since the structure was relaxed without one, which can move the bonds that set it.", "The undoped crystal's own electrons and holes change the coefficient by 10 μV/K or more up to 10¹⁸ per cm³ at 900 K, and the second set's often at heavier doping and lower temperature too. Those values hang on the gap, and on giving electrons and holes the same relaxation time.", "A null Seebeck coefficient at one doping is where the Fermi level would lie over 0.5 eV beyond the gap, which wasn't calculated.", "The highest power factor is sought among the dopings of 10¹⁷ to 10²¹ per cm³ that give the coefficient the carriers' own sign, and leave the Fermi level within 0.5 eV of the gap. At 600 and 900 K it is still rising at one of those limits. At 600 and 900 K its coefficient is under 100 μV/K in size, so the carriers' own conduction of heat would leave a poor thermoelectric."]}, "run_times": {"this_property": ["r²SCAN single point, 2 runs (8 atoms): 13 s (4×4×4 k-mesh) and 39 s (432 k-points) on 4 vCPUs (AMD EPYC).", "r²SCAN single point with band energies, 2 runs (8 atoms, 245 k-points): 19 s (bands at 150 k-points) and 34 s (bands at 542 k-points) on 16 vCPUs (AMD EPYC).", "r²SCAN single point with band energies (8 atoms, 245 k-points, bands at 3 k-points): 25 s on 4 vCPUs (AMD EPYC).", "r²SCAN+SOC single point with band energies, 6 runs (8 atoms, 245 k-points): from 13 s (bands at 5 k-points) to 45 s (bands at 94 k-points) on 16 vCPUs (AMD EPYC), summing to 3.0 min.", "Gaussian-process model of a hybrid's correction to the bands, 5 runs: 1 to 2 s each on 4 vCPUs (Intel Xeon), summing to 7 s.", "HSE06+SOC single point with band energies, 4 runs (8 atoms, 16 k-points, light settings): from 2.0 min (bands at 12 k-points) to 2.4 min (bands at 18 k-points) on 16 vCPUs (AMD EPYC), summing to 8.6 min.", "BoltzTraP2, band interpolation and Boltzmann transport (8 atoms, 10 bands, 170 irreducible k-points): 9 s on 4 vCPUs (Intel Xeon).", "BoltzTraP2, band interpolation and search for valleys (8 atoms, 10 bands, 170 irreducible k-points): 10 s on 4 vCPUs (Intel Xeon).", "Together these used 3.4 vCPU-hours."]}}